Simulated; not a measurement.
{"formula": "Ga2SnGeS6", "space_group": "Fdd2", "property": "an insulator's quasiparticle gap, as photoemission measures it", "method": {"name": "G₀W₀, starting from the crystal as relaxed in r²SCAN+rVV10", "program": "dft", "settings": {"start": "HSE06"}, "as_run": ["G₀W₀ from HSE06, by the DFT code, on the structure that r²SCAN+rVV10 relaxed in the DFT code, with the screening's full dependence on frequency and without spin–orbit coupling or phonons."], "by_quantity": ["band gap, least direct gap: G₀W₀ from HSE06"], "in_general": "One step of many-body perturbation theory corrects a starting functional's band edges for screened exchange and correlation. Excitons, phonons and spin–orbit coupling, which usually lower absorption edges, are left out. Started from r²SCAN it averaged 0.1 eV above 24 simple solids' measured gaps, and started from HSE06 0.3, scattering by 0.2. From r²SCAN, shallow filled d levels left gaps too narrow, by 1.4 eV in CuCl and 0.5 in ZnO, probably partly because our basis is incomplete. The DFT code calculates the quasiparticle levels. Our own scripts extrapolate them in plane waves and k-points, interpolate the corrections onto the crystal's denser bands, and for heavy atoms may estimate spin–orbit coupling from its effect in r²SCAN."}, "notes": ["G₀W₀ from HSE06, by the DFT code, on the structure that r²SCAN+rVV10 relaxed in the DFT code, with the screening's full dependence on frequency and without spin–orbit coupling or phonons."], "caution": "Some of these results are doubtful; see the notes after them.", "structure": {"cell": {"a": 7.167, "b": 45.27, "c": 11.646}, "sites": [["Ga", "16b", 0.0075, 0.1844, 0], ["Ga", "16b", 0.0268, 0.1336, 0.2306], ["Sn", "16b", 0.04, 0.3256, 0.0976], ["Ge", "8a", 0, 0, 0.3129], ["Ge", "8a", 0, 0, 0.8022], ["S", "16b", -0.0021, 0.0397, 0.2031], ["S", "16b", 0.0135, 0.3695, 0.924], ["S", "16b", -0.0049, 0.1441, 0.8933], ["S", "16b", 0.0074, 0.2544, 0.1773], ["S", "16b", 0.0172, 0.0392, 0.6861], ["S", "16b", 0.0923, 0.1809, 0.1857]], "relaxed_in": "r²SCAN+rVV10", "starting_structure": "a calculated one from the Materials Project"}, "values": {"band_gap_by_G₀W₀_from_HSE06_in_eV": 2.78, "least_direct_gap_by_G₀W₀_from_HSE06_in_eV": 2.78, "excess_of_the_least_direct_gap_over_the_band_gap_by_G₀W₀_from_HSE06_in_eV": 0}, "notes_on_the_results": {"notes": ["Band gap by G₀W₀: 2.78 eV, direct, at Γ. Other k-points, in another valley or along a flat band, lie so near an edge in energy that whether the gap is direct is too close to tell. Taken at face value, the valence band is 0.02 eV lower at a point near k = (0.29, 0, 0) than at Γ, and the conduction band is 0.03 eV higher at a point near k = (0, 0, 0.5) than at Γ. Here k is in the reciprocal axes of the conventional cell.", "In HSE06, G₀W₀'s two edge states lie 2.19 eV apart. With bare exact exchange in place of HSE06's exchange and correlation they would lie 8.4 eV apart, so screening takes back 5.7 eV. The quasiparticles' weights Z are 0.78 at the top and 0.80 at the bottom.", "Convergence: 9 k-points, with the screening and the empty bands cut off at 100 eV, give an unconverged 2.75 eV. Extrapolating the mesh, from 3 and 9 points, changes that by −0.01 eV. Extrapolating the basis, by runs with harder PAW files and cutoffs of up to 260 eV on a coarser mesh, from r²SCAN, and by a remainder that is fitted to higher cutoffs in small cells, changes it by +0.03 eV. The numerical error is about ±0.05 eV, mostly from the basis.", "Spin–orbit coupling changes r²SCAN's gap by under 0.02 eV."], "on_the_method": {"caveats": ["The numerical error is about ±0.05 eV, mostly from the basis."], "uncertainty_of_the_calculation": {"band gap": "0.05 eV"}}}, "run_times": {"this_calculation": ["G₀W₀@HSE06 quasiparticle energies with their ground state (40 atoms, 3 k-points, 2,325 bands, 100 eV screening cutoff): 3.4 min on 16 vCPUs (AMD EPYC).", "G₀W₀@HSE06 quasiparticle energies with their ground state (40 atoms, 9 k-points, 2,325 bands, 100 eV screening cutoff): 3.8 min on 60 vCPUs (AMD EPYC).", "G₀W₀@r²SCAN quasiparticle energies with their ground state, 2 runs (40 atoms, 2 k-points): 57 s (2,325 bands, 100 eV screening cutoff) and 4.9 min (2,536 bands, 105 eV screening cutoff) on 16 vCPUs.", "G₀W₀@r²SCAN quasiparticle energies with their ground state, 2 runs (40 atoms, 2 k-points): 4.3 min (4,774 bands, 165 eV screening cutoff) and 17 min (9,220 bands, 260 eV screening cutoff) on 60 vCPUs (AMD EPYC).", "r²SCAN+rVV10 single point with band energies (40 atoms, 15 k-points, bands at 3 k-points): 23 s on 16 vCPUs (Intel Xeon).", "r²SCAN single point (40 atoms, 15 k-points): 49 s on 4 vCPUs (Intel Xeon).", "r²SCAN single point (40 atoms, 45 k-points): 22 s on 16 vCPUs (AMD EPYC).", "r²SCAN single point with band energies, 3 runs (40 atoms, 15 k-points): from 16 s (bands at 7 k-points) to 32 s (bands at 36 k-points) on 16 vCPUs, summing to 79 s.", "r²SCAN single point with band energies (40 atoms, 15 k-points, bands at 1 k-point): 26 s on 4 vCPUs (AMD EPYC).", "r²SCAN+SOC single point with band energies (40 atoms, 15 k-points, with a search for the band edges over many further k-points): 2.2 min on 16 vCPUs (Intel Xeon).", "Together these used 29 vCPU-hours."]}}